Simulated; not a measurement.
{"formula": "C10H9BrRu", "space_group": "P2_1/m", "property": "relaxed structure and formation energy", "method": {"name": "r²SCAN+rVV10", "program": "dft", "known_error": "On molecular and organic crystals with hydrogen in our tests, none with a Hubbard U, it put 14 formation energies 0.1 eV per atom below their measured enthalpies, and made volumes 5% too small, on average. Its competing phases and elements may have used any of our builds. Put on one zero, their energies agreed within 0.13 meV per atom in nine of ten, but about one magnetic run in fifty ended in another state."}, "notes": ["The hull is built from a list of measured and predicted phases of these elements, in the same method. Most of those were relaxed by a learned potential and then loosely by DFT, which in a few left the potential's cell as it was.", "In our tests the cohesive energies of 22 transition metals missed by 0.4 eV per atom on average, and a compound carries its elements' errors in proportion.", "The formation energy leaves out zero-point energy, which matters with so much hydrogen.", "The cohesive energy is relative to free atoms, and not to free molecules.", "An organic compound can lie far above the hull and still keep, since its bonds change only over high barriers.", "The groups are judged by their atoms' distances, and leave out bonds to metals.", "A label such as C1 counts that element's sites, in the structure's order.", "Our list of phases has no other structure of this formula, so none was compared.", "In a crystal of molecules, the gap in r²SCAN+rVV10 was typically 35 to 45% narrower than by G₀W₀ in our tests."], "structure": {"cell": {"a": 6.997, "b": 8.861, "c": 7.26, "beta": 108.83}, "sites": [["Ru", "2e", 0.2311, 0.25, 0.4922], ["C", "2e", 0.3544, 0.25, 0.8036], ["C", "2e", 0.471, 0.25, 0.3623], ["C", "4f", 0.0307, 0.1693, 0.6491], ["C", "4f", 0.1485, 0.1694, 0.1912], ["C", "4f", 0.2321, 0.1183, 0.7456], ["C", "4f", 0.348, 0.1195, 0.297], ["H", "2e", 0.6296, 0.25, 0.4462], ["H", "4f", 0.021, 0.0972, 0.1223], ["H", "4f", 0.0977, 0.596, 0.412], ["H", "4f", 0.283, 0.003, 0.7746], ["H", "4f", 0.3977, 0.0037, 0.3219], ["Br", "2e", 0.6323, 0.25, 0.9511]], "relaxed_in": "r²SCAN+rVV10", "before_relaxation": {"source": "a measured one from the Crystallography Open Database", "space_group": "P2_1/m", "cell": {"a": 7.129, "b": 8.992, "c": 7.291, "beta": 109.5}, "sites": [["Ru", "2e", 0.2308, 0.25, 0.4917], ["C", "2e", 0.3542, 0.25, 0.8049], ["C", "2e", 0.464, 0.25, 0.3613], ["C", "4f", 0.0357, 0.1707, 0.6486], ["C", "4f", 0.1454, 0.1704, 0.1904], ["C", "4f", 0.2344, 0.1198, 0.7458], ["C", "4f", 0.3433, 0.1215, 0.296], ["H", "2e", 0.6104, 0.25, 0.4338], ["H", "4f", 0.0293, 0.105, 0.1234], ["H", "4f", 0.0839, 0.6058, 0.4067], ["H", "4f", 0.2789, 0.0143, 0.7745], ["H", "4f", 0.3899, 0.016, 0.3151], ["Br", "2e", 0.629, 0.25, 0.9516]]}}, "values": {"formation_energy_eV_per_atom": 0.056, "energy_above_hull_meV_per_atom": 219, "cohesive_energy_eV_per_atom": 5.01, "band_gap_eV": 3.87, "gap_is_direct": false, "least_direct_gap_eV": 3.9, "density_g_per_cm3": 2.42, "volume_Å3_per_atom": 10.14, "magnetic_order": "none", "covalent_groups_of_non_metals_per_formula_unit": {"C5H4Br": 1, "C5H5": 1}, "dimensions_of_bonding": 0, "is_polar": false, "nearest_neighbours_Å": {"C–H": 1.08, "C–C": 1.43, "C–Br": 1.89, "Ru–C": 2.14}, "neighbours": {"Ru": "10 C at 2.14 to 2.19 Å", "C1": "2 C at 1.43 Å (110° apart), 1 Br at 1.89 Å and 1 Ru at 2.14 Å", "C2, C3, C4, C5 and C6": "1 H at 1.08 Å, 2 C at 1.43 Å (C–C–C 107 to 108°) and 1 Ru at 2.17 to 2.19 Å", "H1, H2, H3, H4 and H5": "1 C at 1.08 Å", "Br": "1 C at 1.89 Å"}, "lowest_mixture_of_other_formulas": [{"formula": "CH4", "space_group": "I-43m", "share_of_atoms": 0.536, "formation_energy_eV_per_atom": -0.258, "structure_is_from": "the Materials Project"}, {"formula": "C", "share_of_atoms": 0.369}, {"formula": "RuBr3", "space_group": "Pmmn", "share_of_atoms": 0.064, "formation_energy_eV_per_atom": -0.405, "structure_is_from": "the Materials Project"}, {"formula": "Ru", "share_of_atoms": 0.032}], "energy_above_that_mixture_meV_per_atom": 219}, "measured": ["Measured at 100 K: a = 7.129 Å, b = 8.992 Å, c = 7.291 Å and β = 109.50° (Erhard et al., Polymer Chemistry, 2014; COD 1513767). The relaxed volume is 3.3% smaller. In the measured cell, the relaxed fractional coordinates put every atom but H within 0.05 Å of its measured place, and every H within 0.14 Å. A measured place of H is often rough, above all where it was found with X-rays, which hardly see H and put it too near the atom that it is bonded to.", "Measured: volume 10.49 Å³/atom (100 K, diffraction)."], "notes_on_the_results": {"notes": ["DFT reaches this structure both by itself and after a learned potential has taken the relaxation's first steps. No distortion of lower symmetry was looked for, except any that an order of spins or orbitals brings, so the crystal may be unstable against one.", "The strongest bonds, judged by their lengths, form separate RuC₁₀H₉Br groups, and the shortest contact between those is H–H at 2.30 Å. Between atoms other than H it is C–C at 3.50 Å.", "The formation energy is relative to hcp Ru, graphite, H₂ molecules and solid Br₂.", "No moments survive from a start with parallel spins.", "The band gap is indirect, from the zone-boundary point k = (0, 0, 0.5) to a point near k = (0.5, 0.42, −0.5). The least direct gap lies at a point near k = (0.5, 0.39, −0.5). Here k is in the reciprocal axes of the conventional cell."]}, "run_times": {"relaxation_and_ground_state": ["The learned potential PET-MAD, first guess at the structure, which DFT may not use (42 atoms): 23 s on 4 vCPUs (AMD EPYC).", "r²SCAN+rVV10 single point, 2 runs (42 atoms, 24 k-points, spin-polarised): 10 to 11 s each on 16 vCPUs (AMD EPYC).", "r²SCAN+rVV10 relaxation, 3 runs (42 atoms): from 13 s (16 k-points, 8 steps) to 22 s (24 k-points, 12 steps) on 16 vCPUs (AMD EPYC), summing to 49 s.", "r²SCAN+rVV10 single point with band energies, 3 runs (42 atoms, 24 k-points): from 8 s (bands at 10 k-points) to 15 s (bands at 67 k-points) on 16 vCPUs (AMD EPYC), summing to 37 s.", "Together these used 30 vCPU-minutes."]}}